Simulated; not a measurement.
{"formula": "Am2I5", "space_group": "P2_1/m", "property": "magnetic ground state among collinear orders", "method": {"name": "r²SCAN+rVV10", "program": "dft", "known_error": "On compounds of Ce, Yb and the actinides in our tests, it told rightly whether a magnet has a net moment or is an antiferromagnet in 29 of 41, and gave moments to 30 of 43 that have no magnetic order."}, "notes": ["The moments are spins alone, and a site's is that within a sphere whose radius is about 0.4 of its atom's shortest bond.", "A label such as Am1 counts that element's sites, in the structure's order.", "The values with spin–orbit coupling rest on a further run, with no atom moved and the spins started along c. All the others leave it out.", "The polarisation is averaged over about 0.1 eV.", "Nearly all the compounds of Am from which the hull is built are copies of like elements' compounds, so a missing competing phase is likelier than usual.", "A partly filled 5f shell has several states in r²SCAN, and a calculation can end in one that is up to 0.1 eV per atom above the lowest, with another gap and another ranking of the magnetic orders. In our tests, r²SCAN's volumes for metals with moments on americium ran from 4 to 15% too large. In our tests against measurement, r²SCAN bound trivalent americium too weakly, by about 0.8 eV for each Am atom, and tetravalent by 0.4. So it can make americium divalent where it really isn't.", "The moments on americium are the spins alone, without the orbital moment. In trivalent americium, the usual kind, the orbital moment cancels the spin, so americium may really have no moment.", "Without a U, r²SCAN+rVV10 can turn an insulating oxide or halide with moments into a metal.", "r²SCAN+rVV10 can give a metal moments that are too large, or that the real one lacks, and can choose the wrong order."], "caution": "Some of these results are doubtful; see the notes after them.", "structure": {"cell": {"a": 8.591, "b": 4.418, "c": 14.688, "beta": 89.62}, "sites": [["Am", "2e", 0.0713, 0.25, 0.1495], ["Am", "2e", 0.5787, 0.25, 0.6475], ["I", "2e", 0.1557, 0.25, 0.7797], ["I", "2e", 0.1419, 0.25, 0.3727], ["I", "2e", 0.4464, 0.25, 0.186], ["I", "2e", 0.6597, 0.25, 0.4298], ["I", "2e", 0.7998, 0.25, 0.988]], "relaxed_in": "r²SCAN+rVV10", "starting_structure": "a guess, made by putting other elements into another crystal's structure, with its cell estimated from like compounds, by learned potentials and a fit to DFT's volumes"}, "values": {"magnetic_order": "ferromagnetic", "kind_of_order_is_decided_in_this_method": false, "net_moment_μB_per_formula_unit": 13.0, "magnetisation_T": 0.54, "site_moments_μB": {"Am1": 6.33, "Am2": 6.42, "I1": -0.06, "I2": -0.06, "I3": -0.06, "I4": -0.06, "I5": -0.05}, "spin_polarisation_at_fermi_level_percent": 100, "whole_band_gap_of_the_insulating_spin_eV": 3.2, "with_spin_orbit": {"sizes_of_spin_moments_μB": {"Am": 6.2}, "net_spin_moment_μB_per_formula_unit": 12.72}, "without_it_on_the_same_k_points": {"sizes_of_spin_moments_μB": {"Am": 6.38}, "net_spin_moment_μB_per_formula_unit": 13.0}, "list_of_orders": [{"order": "parallel spins", "energy_meV_per_magnetic_atom": 0}, {"order": "spins opposed in none of the Am1–Am1 pairs at 4.42 Å, none of the Am1–Am2 pairs at 4.79 Å, none of the Am1–Am1 pairs at 5.07 Å and all of the Am1–Am2 pairs at 6.69 Å", "energy_meV_per_magnetic_atom": 1.7}, {"order": "spins opposed in none of the Am1–Am1 pairs at 4.42 Å, none of the Am1–Am2 pairs at 4.79 Å, all of the Am1–Am1 pairs at 5.07 Å and none of the Am1–Am2 pairs at 6.69 Å", "energy_meV_per_magnetic_atom": 3.9}, {"order": "spins opposed in all of the Am1–Am1 pairs at 4.42 Å, half of the Am1–Am2 pairs at 4.79 Å, half of the Am1–Am1 pairs at 5.07 Å and half of the Am1–Am2 pairs at 6.69 Å", "energy_meV_per_magnetic_atom": 24}]}, "ground_state": {"method": "r²SCAN+rVV10", "program": "dft", "energy_above_hull_meV_per_atom": 0}, "notes_on_the_results": {"notes": ["By their coarse meshes of k-points, the list's energies can be several meV off.", "The magnetic order is undecided, since the lowest states are too close to rank with confidence. One of them has opposed spins and no net moment, and the values are for another.", "This is the lowest state found from 22 collinear starts. The list's distances and energies, per Am, are from rougher runs with fewer k-points, on the structure relaxed from parallel spins. With the full k-points, and relaxed only where that promised a gain, the best other state lies 1.7 meV per Am higher. The list leaves out further states, from +5.3 up.", "It is a half-metal, with its gap in the minority spin. DFT can miss strong correlation in the 5f bands of americium, so the real states at the Fermi level may be quite different.", "Spin–orbit coupling takes the ground state's density of states at the Fermi level from 1.02 to 1.49 per eV per atom. So large a change may come from a sharp peak, and is then unreliable."]}}